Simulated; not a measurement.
{"formula": "Sc5Si3", "space_group": "P6_3/mcm", "property": "relaxed structure and ground state", "method": {"name": "rVV10", "program": "VASP 6.6.1", "in_general": "The crystal is relaxed with density functional theory in VASP, a plane-wave PAW code, using rVV10, a nonlocal van der Waals functional, with spin. DFT starts from a learned potential's guess (PET-MAD or PET-OMat) where that lies near the starting structure, and from the starting structure too where the guess goes far. A few collinear magnetic orders are tried wherever a moment survives, and the relaxation keeps the starting symmetry unless such an order lowers it. All this is at 0 K, for perfectly ordered crystals, without zero-point energy, spin–orbit coupling or a Hubbard U. VASP gives the energies, forces and stresses, and our own optimiser moves the atoms and the cell, with the stress corrected for the finite cutoff."}, "values": {"volume_Å3_per_atom": 19.68, "density_g_per_cm3": 3.26, "formation_energy_eV_per_atom": -0.7, "band_gap_eV": 0.0, "magnetic_order": "none"}, "structure": {"cell": {"a": 7.898, "c": 5.827}, "sites": [["Sc", "4d", "1/3", "2/3", 0], ["Sc", "6g", 0.2409, 0, 0.25], ["Si", "6g", 0.6053, 0, 0.25]], "relaxed_in": "rVV10", "starting_structure": "a calculated one from the Materials Project", "before_relaxation": {"space_group": "P6_3/mcm", "cell": {"a": 7.895, "c": 5.845}, "sites": [["Sc", "4d", "1/3", "2/3", 0], ["Sc", "6g", 0.2415, 0, 0.25], ["Si", "6g", 0.6053, 0, 0.25]]}}, "notes_on_the_results": {"notes": ["Relaxed Sc₅Si₃: space group P6_3/mcm, 16 atoms in the primitive cell, 19.68 Å³ per atom, 3.26 g/cm³", "Neighbours: Sc1 has 6 Si at 2.83 Å and 8 Sc (2 at 2.91 and 6 at 3.39 Å). Sc2 has 5 Si (2 at 2.72, 1 at 2.88 and 2 at 3.16 Å) and 10 Sc (2 at 3.30, 4 at 3.39 and 4 at 3.48 Å). Si has 9 Sc at 2.72 to 3.16 Å. The shortest Si–Si distance is 3.36 Å.", "Formation energy: −0.700 eV per atom, from hcp Sc (space group P6_3/mmc) and Si (space group Fd-3m).", "Magnetism: no moments. No lower state came from starting with parallel spins.", "Band gap (rVV10): none, so it is a metal. The density of states at the Fermi level, averaged over about 0.1 eV, is 0.63 per eV per atom."]}, "run_times": {"this_calculation": ["VASP, rVV10 single point, 4 runs (16 atoms): from 66 s (3×3×3 k-mesh, spin-polarised, light settings) to 2.5 min (175 k-points) on 32 vCPUs, summing to 6.5 min.", "The learned potential PET-OMat, finite-difference Hessian to precondition DFT's relaxation (16 atoms): 10 s on 4 vCPUs (AMD EPYC).", "VASP, rVV10 relaxation (16 atoms, 80 k-points, 4 steps): 4.8 min on 32 vCPUs (AMD EPYC).", "VASP, rVV10 single point with band energies (16 atoms, 175 k-points, bands at 64 k-points): 4.3 min on 32 vCPUs (AMD EPYC).", "Together these used 8.3 vCPU-hours."]}}